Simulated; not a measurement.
{"formula": "NaLa2InS5", "space_group": "Cmc2_1", "property": "orbital make-up of the electronic states", "method": {"name": "r²SCAN, with Löwdin's projections of the states", "program": "our DFT code", "known_error": "In our tests on 61 crystals, our DFT code and VASP agreed within 0.05 eV on a centre and 1 point on a share nine times in ten, but another choice of orbitals often changes a share by 10 to 60% of itself, and typically moves a centre by 0.1 eV, or by 0.3 for an early metal's d and 0.7 for a metal's p."}, "notes": ["Our DFT code projects the states on free atoms' orbitals, made orthogonal by Löwdin's method, and our own script averages over energy, so counts and shares are approximate.", "A shell's centre is the mean energy of the middle 80% of its filled states, over all its element's atoms, and its marks are the means around their 10% and 90% points. Its count includes its share of the bonds, so a formally empty shell has one too.", "Energies are from the valence-band top, and states are counted down to −12 eV, or −17 for La 5d, In 5s, In 5p and S 3p. A shell may have gaps between its marks, so its centre is a mean and needn't be a level. Weight in a distant band can pull a mark far out, and the centre too.", "The shares of the highest filled and the lowest empty state are means over any states that are degenerate with them. Those within 0.3 eV can differ, since a flatter band nearby can outweigh that state.", "The rest of the states lies in shells that aren't named, such as most elements' outer s, or in no orbital, as between the atoms. Most metals' empty p shells aren't projected on, so their neighbours' counts and shares take in part of that weight.", "The d shell of La is wide enough to take in part of the neighbours' states, so its weight in the filled states can be too high.", "The f shell of La is empty in the free atom, so its count is mixed in from other states, and its weight in the filled states depends much on the projection.", "r²SCAN puts the empty f levels of La too low, so their share of the lowest empty states can be too high.", "These states are calculated without spin–orbit coupling, which would split In 5p.", "The remaining notes are on the crystal's structure and ground state.", "The gap in r²SCAN is typically 20 to 30% too narrow, by our tests."], "structure": {"cell": {"a": 4.081, "b": 17.096, "c": 12.008}, "sites": [["Na", "4a", 0, 0.2102, 0], ["La", "4a", 0, 0.1194, 0.326], ["La", "4a", 0, 0.141, 0.7058], ["In", "4a", 0, 0.4508, 0.5532], ["S", "4a", 0, 0.0463, 0.9391], ["S", "4a", 0, 0.2889, 0.3365], ["S", "4a", 0, 0.3204, 0.6603], ["S", "4a", 0, 0.3686, 0.0083], ["S", "4a", 0, 0.492, 0.2394]], "relaxed_in": "r²SCAN", "starting_structure": "a calculated one from the Alexandria database"}, "values": {"filled_shells": {"La 5d": {"electrons_per_atom": 1.7, "centre_eV": null, "lower_mark_eV": null, "upper_mark_eV": -1.0}, "La 4f": {"electrons_per_atom": 0.2, "centre_eV": -1.35, "lower_mark_eV": -4.4, "upper_mark_eV": -0.5}, "In 5s": {"electrons_per_atom": 0.9, "centre_eV": -6.44, "lower_mark_eV": -12.6, "upper_mark_eV": -3.5}, "In 5p": {"electrons_per_atom": 1.6, "centre_eV": null, "lower_mark_eV": null, "upper_mark_eV": -1.6}, "S 3p": {"electrons_per_atom": 4.8, "centre_eV": -1.92, "lower_mark_eV": -4.0, "upper_mark_eV": -0.6}}, "shares_within_0.3_eV_of_the_valence_band_top_percent": {"S 3p": 90, "La 5d": 3, "La 4f": 3, "In 5p": 1, "the rest": 3}, "shares_within_0.3_eV_of_the_conduction_band_bottom_percent": {"La 5d": 51, "In 5s": 14, "S 3p": 13, "La 4f": 10, "In 5p": 3, "the rest": 10}, "shares_of_the_highest_filled_state_percent": {"S 3p": 93, "La 4f": 2, "La 5d": 1, "In 5p": 1, "the rest": 2}, "shares_of_the_lowest_empty_state_percent": {"La 5d": 60, "S 3p": 11, "In 5s": 11, "La 4f": 7, "In 5p": 3, "the rest": 8}}, "ground_state": {"method": "r²SCAN", "program": "our DFT code", "energy_above_hull_meV_per_atom": 38, "magnetic_order": "none"}, "notes_on_the_results": {"notes": ["Part of La 5d lies far down, among the s bands, which pull its lower mark down to −11.4 eV, and can pull its centre too, which comes out at −3.18 eV, so neither is given as a value.", "Part of In 5p lies far down, among the s bands, which pull its lower mark down to −12.9 eV, and can pull its centre too, which comes out at −5.90 eV, so neither is given as a value."]}, "run_times": {"this_property": ["Our DFT code, r²SCAN single point with density of states (18 atoms, 147 k-points, 980-point k-mesh for the density of states): 2.0 min on 16 vCPUs (Intel Xeon)."]}}